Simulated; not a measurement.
{"compound": "Mo(C4H6F3O)4O", "formula": "C16H24F12MoO5", "g_per_mol": 620.3, "ligands_with_charges_guessed_from_their_bond_lengths": {"C4H6F3O": "CC(C)([O-])C(F)(F)F, bound by 1 O in the start", "O": "[O-2], bound by 1 O in the start"}, "crystal": "This packing is hypothetical. The start is the measured structure of W(C4H6F3O)4O (at 100 K, Bonsu et al., 2014, doi:10.1039/c4dt00407h; COD 7030472), with its W replaced by Mo. A real crystal of the compound, if there is one, may pack or join in another way, which would probably make it less volatile. As it's used here, it's in C2/c and is made of molecules, with 2 C16H24F12MoO5 in a primitive cell.", "method": "Plane-wave PAW DFT in VASP 6.6.1, at 520 eV, without spin–orbit coupling. rev-vdW-DF2 relaxed the crystal, with its cell and in its starting symmetry unless a mode at Γ proved clearly unstable, and the free molecule. r²SCAN-D4, r²SCAN+rVV10 and, in all but the dearest crystals, PBE0-D4 are single points on those structures. The compound is taken to stay this crystal and to evaporate whole: melting, other crystal forms, the loss of a ligand and decomposition weren't calculated, so a value doesn't show that it can be sublimed. Each molecule is in a cube that keeps it over 9 Å from its images, with a dipole correction. The crystal's k-mesh is 3×2×1 for its energies, in a primitive cell of 6.0×10.5×19.4 Å, and repeats over at least 10.5 Å for its relaxation. PBE0's exact exchange is cut off at 7 Å in both phases. No larger or smaller molecule was tried in the vapour. Every method shares rev-vdW-DF2's harmonic vibrations. The crystal has no thermal expansion or disorder, which overstates the entropy of sublimation and the pressure. The gas is ideal, with one conformer and any mirror image. Above its melting point the real pressure is the liquid's, which is lower. The vibrations come from finite differences, of 0.007 Å in the gas and 0.015 Å in the crystal, in a cell of 348 atoms at one k-point, with Phonopy and no dipole–dipole correction. Imaginary modes count as real, and none as under 8 cm⁻¹. By our own approximation, each group that can turn has a weak further spring, so that its entropy tends to a free rotor's and doesn't grow without limit.", "known_errors": ["In a check against measurements, rev-vdW-DF2 met our marks for enthalpies and temperatures, but missed our mark for changes between like compounds. They're mostly halides, carbonyls, cyclopentadienyls and β-diketonates, with no amide or alkoxide. Some vibrations, single points and gases' shapes were redone after its first scores.", "On 69 measured crystals the enthalpy's mean error was 13% in rev-vdW-DF2, 13% in r²SCAN-D4, 19% in r²SCAN+rVV10 and 11% in PBE0-D4, with biases of +8%, +3%, +17% and +3%. Part of that is the measurements', as two of one compound differ by 13% on average, in the 39 that have several. In rev-vdW-DF2 the change between 92 like pairs was off by 14 kJ/mol (81% of its mean size), with the right sign in 40 of the 53 changes of 10 kJ/mol or more.", "On 29, the kelvins at which a measured pressure is reached were off by 8%, 12%, 8% and 12%, in that order of methods, and the pressures by a mean 1.0, 1.6, 1.0 and 1.7 powers of ten. For the 16 metal-organics, hypothetical packings included, log10 of the calculated pressure over the measured one averaged +1.2, +1.9, +0.1 and +2.4, and 9 M(acac)3's entropies of sublimation were 12 to 20% too high, which r²SCAN+rVV10's high enthalpies offset.", "Hypothetical packings were off by 24% in 25 enthalpies and 15% in 6 temperatures, in rev-vdW-DF2. The worst temperature, ZrBr4's, was off by -44%.", "A second DFT program, our DFT code, repeated 44 early crystals' static energies on the same structures. It differed by a mean 1.5% in r²SCAN+rVV10, but was always lower in rev-vdW-DF2: by 4 to 7% for compounds with carbon, and by up to 18% for halides.", "In small crystals, 680 eV (six tested) or finer grids (five) moved the static energies by 0.6% at most. Another 3 Å on the least vacuum and the mesh's least repeat (eleven) moved them by up to 0.3%, or 2% in SbI3. A larger cell for the vibrations moved six crystals' entropies by up to 1.6%, and their lowest optical modes by up to 7%, but in 39 whose first cell had forces of over 0.04 eV/Å it moved the entropy by up to 6%, and in 17 of those a low mode by 10 to 58%. ", "For a random 30 early molecules of over 35 atoms, a longer search of the gas's shapes, from another seed, gained at most 0.6 kJ/mol (0.3% of the static energy). "], "spin": {"net_unpaired_electrons": "0", "about": "No other spin of the crystal's own molecule was calculated."}, "sublimation": [{"change": "Mo(C4H6F3O)4O, crystal → Mo(C4H6F3O)4O, gas", "static_energy_kJ_per_mol": {"rev-vdW-DF2": 125.2, "r²SCAN-D4": 113.0, "r²SCAN+rVV10": 142.0, "PBE0-D4": 99.8, "range": "42.2 kJ/mol, 35% of their mean size"}, "enthalpy_at_298_K_kJ_per_mol": {"rev-vdW-DF2": 120.8, "r²SCAN-D4": 108.6, "r²SCAN+rVV10": 137.6, "PBE0-D4": 95.4, "range": "42.2 kJ/mol, 37% of their mean size"}, "entropy_at_298_K_and_1_bar_J_per_mol_K": 242, "zero_point_change_kJ_per_mol": -2.6}], "vapour_pressure_over_the_crystal": {"°C": [25, 75, 125, 175], "log10_Pa": {"r²SCAN-D4": [-1.4, 1.3, 3.3, 4.9], "r²SCAN+rVV10": [-6.5, -3.0, 1.5], "PBE0-D4": [0.9, 3.3, 5.1, 6.4]}, "K_at_which_it_is_133_Pa_(1_Torr)": {"rev-vdW-DF2": 408, "r²SCAN-D4": 366, "r²SCAN+rVV10": 466, "PBE0-D4": 322, "range": "144 K, 37% of their mean size"}}, "parts_of_the_first_static_energy_kJ_per_mol": {"parting_the_rigid_molecules_in_rev-vdW-DF2": 130.9, "their_relaxing_in_the_gas_in_rev-vdW-DF2": -5.7, "the_D4_term_of_r²SCAN-D4": 73.5, "the_D4_term_of_PBE0-D4": 112.1}, "in_rev-vdW-DF2": {"mean_bonds_Å": {"relaxed_crystal": {"Mo–O": 1.865}, "gas": {"Mo–O": 1.868}}, "crystal": {"stability": "In its first symmetry it had an imaginary mode at Γ, so it was pushed along that and relaxed again. That lowered it by 0.9 kJ/mol, and every value is of this lower form, of which the measured one may be an average.", "density_g_per_cm3": 1.8, "short_contacts_between_molecules_Å": {"F···F": 2.65, "F···H": 2.44, "O···H": 2.53, "Mo···O": 4.3}, "lowest_optical_modes_at_Γ_cm-1": "13 18 22 29 29 30 32 37 38 38 42 45", "space_group": "P-1", "hall_symbol": "-P 1", "cell_Å_and_degrees": [5.976, 10.477, 19.416, 80.241, 81.201, 74.04], "fractional_sites": "Mo 0.7359 0.7453 0.2497; F 0.7165 0.4676 0.4559; F 0.0552 0.5149 0.4205; F 0.0310 0.3065 0.4337; F 0.6901 0.9960 0.0407; F 0.8101 0.1622 0.0646; F 0.0050 0.9543 0.0944; F 0.1719 0.0430 0.3260; F 0.4360 0.0868 0.3791; F 0.1367 0.0231 0.4412; F 0.4824 0.4525 0.1541; F 0.8667 0.3921 0.1389; F 0.6681 0.4606 0.0475; O 0.0234 0.7460 0.2361; O 0.7484 0.5914 0.3197; O 0.6214 0.8992 0.1835; O 0.5946 0.8471 0.3241; O 0.6807 0.6370 0.1885; C 0.7062 0.3668 0.3278; C 0.0998 0.4202 0.2868; C 0.3873 0.1237 0.1532; C 0.7541 0.0815 0.2140; C 0.5738 0.8167 0.4505; C 0.2662 0.7663 0.3895; C 0.9062 0.6523 0.0724; C 0.4609 0.7249 0.0886; C 0.9174 0.4359 0.4113; C 0.7847 0.0364 0.0903; C 0.2950 0.0018 0.3833; C 0.6742 0.4837 0.1141; C 0.8683 0.4537 0.3341; C 0.6340 0.0349 0.1623; C 0.4348 0.8537 0.3869; C 0.6817 0.6292 0.1154; H 0.5450 0.3906 0.3642; H 0.7949 0.2598 0.3395; H 0.6599 0.3867 0.2737; H 0.0629 0.4288 0.2323; H 0.2008 0.3172 0.3027; H 0.2055 0.4899 0.2893; H 0.3049 0.0871 0.1163; H 0.3928 0.2280 0.1338; H 0.2811 0.1216 0.2046; H 0.6472 0.0823 0.2652; H 0.7732 0.1832 0.1948; H 0.9284 0.0138 0.2208; H 0.6916 0.8822 0.4474; H 0.6781 0.7125 0.4516; H 0.4541 0.8255 0.4996; H 0.1752 0.7918 0.3419; H 0.1356 0.7794 0.4360; H 0.3657 0.6609 0.3936; H 0.9178 0.7537 0.0755; H 0.9047 0.6437 0.0168; H 0.0616 0.5793 0.0919; H 0.3059 0.7103 0.1242; H 0.4447 0.7086 0.0353; H 0.4709 0.8283 0.0869"}, "gas": {"Mo(C4H6F3O)4O": {"search": "The learned potential OrbMol-v2 relaxed 40 shaken starts, with any groups turned, and no other isomer tried. DFT relaxed the shape that it has in the crystal's start, and the potential's lowest. They ended within 0.3 kJ/mol.", "ligand_atoms_at_bonding_distance": "Mo has 5 O", "dipole_D": 0.39, "symmetry_within_0.3_Å": {"symmetry_number": 2, "is_chiral": true}, "lowest_modes_cm-1": "8 26 32 43 43 52 56 59 63 65 70 74", "structure_Å": "Mo -0.256 -0.048 0.022; F 1.346 -4.022 1.716; F -0.843 -3.991 1.604; F 0.155 -4.116 3.556; F -0.500 4.181 -1.789; F -1.933 3.781 -3.402; F -2.480 3.366 -1.317; F -0.150 -1.651 -4.103; F 1.320 -3.282 -4.067; F 1.971 -1.205 -3.775; F 2.000 1.952 3.432; F -0.053 1.613 4.121; F 0.701 3.662 3.892; O -1.916 -0.361 0.166; O 0.388 -1.499 1.104; O -0.368 1.503 -1.106; O 0.492 -0.954 -1.473; O 0.352 1.113 1.400; C 1.460 -1.561 3.249; C -1.080 -1.537 3.065; C 0.238 1.880 -3.396; C -2.054 0.948 -2.794; C -0.388 -3.216 -1.708; C 2.095 -2.757 -1.339; C -1.233 2.911 1.848; C 1.150 3.368 1.058; C 0.226 -3.534 2.323; C -1.453 3.303 -2.217; C 0.983 -2.096 -3.480; C 0.723 2.417 3.332; C 0.238 -1.994 2.438; C -0.905 1.868 -2.380; C 0.785 -2.272 -1.957; C 0.225 2.462 1.870; H 2.382 -1.945 2.792; H 1.387 -1.930 4.282; H 1.503 -0.466 3.267; H -1.059 -0.448 3.192; H -1.209 -2.000 4.054; H -1.933 -1.810 2.429; H 1.021 2.585 -3.086; H -0.134 2.166 -4.391; H 0.669 0.875 -3.455; H -1.663 -0.064 -2.957; H -2.504 1.301 -3.733; H -2.830 0.914 -2.017; H -1.313 -2.809 -2.140; H -0.525 -3.346 -0.629; H -0.191 -4.200 -2.156; H 2.909 -2.056 -1.569; H 2.356 -3.751 -1.730; H 1.973 -2.825 -0.253; H -1.585 2.949 0.811; H -1.333 3.914 2.288; H -1.863 2.211 2.414; H 2.188 3.015 1.128; H 1.095 4.400 1.432; H 0.833 3.353 0.011"}}}, "doubts": ["Some of these results are doubtful; see the notes after them."], "notes_on_the_results": {"doubts": ["Free Mo(C4H6F3O)4O has 1 mode under 15 cm⁻¹ in size. Unless it's only a group's turning, such a mode swings too far in the harmonic model, and each may overstate the pressure two to four times."]}, "run_times": ["r²SCAN single point on a molecule, to choose its spin, in VASP (58 atoms): 103 s on 16 vCPUs (AMD EPYC).", "rev-vdW-DF2 relaxation of a crystal and its cell in VASP, 2 runs (116 atoms): 639 to 1,209 s each on 16 vCPUs (Intel Xeon).", "rev-vdW-DF2 force constants of a crystal by finite differences in VASP, 66 runs (348 atoms): 2,009 to 4,373 s each on 32 vCPUs (AMD EPYC, Intel Xeon).", "phonons and free energies from the force constants, in Phonopy, 2 runs (116 atoms): 4 s each on 4 vCPUs (Intel Xeon).", "single points on a crystal, up to r²SCAN+rVV10, in VASP (116 atoms): 936 s on 16 vCPUs (AMD EPYC).", "single points on a crystal, up to PBE0, in VASP (116 atoms): 6,275 s on 32 vCPUs (AMD EPYC).", "rev-vdW-DF2 single point on a molecule in its crystal's shape, in VASP (58 atoms): 300 s on 16 vCPUs (AMD EPYC).", "a search of a molecule's shapes, with the learned potential OrbMol-v2 (58 atoms): 226 s on 8 vCPUs (Intel Xeon).", "rev-vdW-DF2 relaxation of a molecule in VASP, 2 runs (58 atoms): 1,948 to 3,855 s each on 16 vCPUs (AMD EPYC).", "rev-vdW-DF2 force constants of a molecule by finite differences in VASP, 6 runs (58 atoms): 2,532 to 3,564 s each on 16 vCPUs (AMD EPYC).", "single points on a molecule, up to r²SCAN+rVV10, in VASP (58 atoms): 852 s on 16 vCPUs (AMD EPYC).", "single points on a molecule, up to PBE0, in VASP (58 atoms): 1,560 s on 16 vCPUs (Intel Xeon)."]}